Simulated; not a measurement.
{"material": "Cu₃Au(111) on B-ended NbB₂(0001) (aluminium diboride structure)", "family": "metal films on borides", "design": {"metal": "Cu3Au(111)", "substrate": "NbB2(0001):B"}, "interface": "Cu₃Au(111) on B-ended NbB₂(0001) (aluminium diboride structure)", "metal_structure": "L1₂", "model": "A clean film on a clean face, at 0 K. It is strained to a common cell with at least six of its atoms to a layer, and never to a smaller one or a multiple of that, even where the two lattices match, so it usually meets the face at many different sites. The work of adhesion is the work to part them, or twice the metal's surface energy if that is less. The contact angle follows from it by the Young–Dupré equation.", "method": "r²SCAN+rVV10 with PAW at 450 eV, in the DFT code. The learned potential PET-MAD searched for the face's reconstruction and the film's placing, and DFT relaxed the lowest that it found, with the ceramic's lower half held and the film's outer layers rigid. There is no dipole correction. Each material's crystal and surface energy, and an insulator's band edges, were calculated once beforehand, and aren't among this design's timed runs.", "check_against_measurements": {"summary": "The work of adhesion was compared with published wetting, mostly read at second hand (Samsonov 1973, Passerone 2006 and 2007, and others). Nearly all is of liquid drops, whose works were divided by 0.78, the median ratio of the liquids' measured tensions to the calculated surface energies. On 18 pairs, changes were 1.21 J/m² off, against 1.36 for predicting none. All 18 were calculated to wet fully, though 13 were measured at over 90°, perhaps on oxidised faces. Each value is then twice the metal's surface energy, whatever the substrate. With one disputed pair, Cu on TiB₂, the method is no better than predicting no change. The height is unchecked. Those pairs are all on TiB₂, ZrB₂ and HfB₂, so the other borides are unchecked, as are films of Sb, Bi and compounds.", "properties": {"work of adhesion": {"bar": "missed, with an error in a change of 1.21 J/m² where at most 0.45 was allowed, and 55% of signs right where 80% were needed", "least_change_taken_as_resolved": "1.3 J/m²"}}}, "warnings": ["The film is perfectly ordered, and none of its elements is let gather at a face. Its contact angle is only formal."], "work_of_adhesion_J_per_m2": 3.04, "work_to_part_J_per_m2": 3.04, "work_to_part_before_sides_relax_J_per_m2": 3.33, "work_to_part_by_PET_MAD_J_per_m2": 2.33, "given_back_as_sides_relax_J_per_m2": {"film": 0.25, "ceramic": 0.04}, "contact_angle_degrees": 30, "metal_surface_energy_J_per_m2": 1.63, "ceramic_surface_energy_mean_of_both_faces_J_per_m2": 3.32, "first_layer_above_highest_ceramic_atom_angstrom": 1.88, "first_layer_to_nearest_ceramic_atom": {"Au–B": {"least_angstrom": 2.25, "mean_angstrom": 2.3, "film_atoms": 6, "film_atoms_near_the_least": 6, "near_means_within_angstrom": 0.35}, "Au–Nb": {"least_angstrom": 4.1, "mean_angstrom": 4.14, "film_atoms": 6, "film_atoms_near_the_least": 6, "near_means_within_angstrom": 0.35}, "Cu–B": {"least_angstrom": 2.11, "mean_angstrom": 2.17, "film_atoms": 18, "film_atoms_near_the_least": 18, "near_means_within_angstrom": 0.35}, "Cu–Nb": {"least_angstrom": 2.98, "mean_angstrom": 3.72, "film_atoms": 18, "film_atoms_near_the_least": 3, "near_means_within_angstrom": 0.35}}, "in_the_top_angstrom_of_a_cell_of_the_bare_face": "2 B", "area_angstrom2": 141.5, "film_principal_strains": [0.0513, -0.0623], "angle_as_laid_between_film_shortest_in_plane_bond_and_face_shortest_repeat_degrees": 24.5, "k_mesh": [5, 1, 1], "crystals": ["Cu₃Au is indexed in Pm-3m, with a = 3.716 Å, as DFT relaxed it. It started from the Crystallography Open Database's entry 9013496, which PET-MAD relaxed first."], "structure_relaxed_by_PET_MAD": {"cell_angstrom": [[4.65, 2.684, 0.0], [-15.499, 21.475, 0.0], [0.0, 0.0, 27.703]], "elements": ["B", "B", "B", "B", "B", "B", "B", "B", "B", "B", "B", "B", "B", "B", "B", "B", "B", "B", "B", "B", "B", "B", "B", "B", "B", "B", "B", "B", "B", "B", "B", "B", "B", "B", "Nb", "Nb", "Nb", "Nb", "Nb", "Nb", "Nb", "Nb", "Nb", "Nb", "Nb", "Nb", "Nb", "Nb", "Nb", "Nb", "Nb", "B", "B", "B", "B", "B", "B", "B", "B", "B", "B", "B", "B", "B", "B", "B", "B", "B", "B", "B", "B", "B", "B", "B", "B", "B", "B", "B", "B", "B", "B", "B", "B", "B", "B", "Nb", "Nb", "Nb", "Nb", "Nb", "Nb", "Nb", "Nb", "Nb", "Nb", "Nb", "Nb", "Nb", "Nb", "Nb", "Nb", "Nb", "B", "B", "B", "B", "B", "B", "B", "B", "B", "B", "B", "B", "B", "B", "B", "B", "B", "B", "B", "B", "B", "B", "B", "B", "B", "B", "B", "B", "B", "B", "B", "B", "B", "B", "Nb", "Nb", "Nb", "Nb", "Nb", "Nb", "Nb", "Nb", "Nb", "Nb", "Nb", "Nb", "Nb", "Nb", "Nb", "Nb", "Nb", "Cu", "Cu", "Cu", "Cu", "Cu", "Cu", "Cu", "Cu", "Cu", "Cu", "Cu", "Cu", "Cu", "Cu", "Cu", "Cu", "Cu", "Cu", "Au", "Au", "Au", "Au", "Au", "Au", "Cu", "Cu", "Cu", "Cu", "Cu", "Cu", "Cu", "Cu", "Cu", "Cu", "Cu", "Cu", "Cu", "Cu", "Cu", "Cu", "Cu", "Cu", "Au", "Au", "Au", "Au", "Au", "Au", "Cu", "Cu", "Cu", "Cu", "Cu", "Cu", "Cu", "Cu", "Cu", "Cu", "Cu", "Cu", "Cu", "Cu", "Cu", "Cu", "Cu", "Cu", "Au", "Au", "Au", "Au", "Au", "Au", "Cu", "Cu", "Cu", "Cu", "Cu", "Cu", "Cu", "Cu", "Cu", "Cu", "Cu", "Cu", "Cu", "Cu", "Cu", "Cu", "Cu", "Cu", "Au", "Au", "Au", "Au", "Au", "Au"], "positions_angstrom": [[-12.413, 19.688, 13.661], [-10.887, 17.015, 13.673], [-9.312, 19.666, 13.662], [-9.287, 14.31, 13.629], [-7.707, 17.004, 13.681], [-7.711, 11.637, 13.738], [-6.187, 14.29, 13.748], [-6.193, 8.919, 13.757], [-4.639, 11.627, 13.6], [0.008, 8.942, 13.648], [-3.116, 8.967, 13.692], [1.546, 6.269, 13.699], [-1.55, 6.245, 13.685], [3.087, 3.579, 13.635], [0.009, 3.587, 13.696], [-10.876, 22.39, 13.693], [1.538, 0.891, 13.712], [-10.906, 20.58, 13.732], [-9.3, 17.915, 13.632], [-12.399, 17.904, 13.699], [-7.71, 15.2, 13.679], [-10.867, 15.215, 13.67], [-6.186, 12.516, 13.628], [-4.631, 15.224, 13.697], [-4.643, 9.846, 13.685], [-3.103, 12.515, 13.697], [-3.121, 7.156, 13.668], [-1.555, 9.844, 13.663], [-1.558, 4.498, 13.718], [0.016, 7.138, 13.682], [-0.022, 1.772, 13.726], [1.544, 4.478, 13.622], [-13.965, 20.589, 13.614], [3.083, 1.82, 13.75], [-12.413, 21.483, 12.017], [-10.856, 18.796, 12.002], [-9.314, 21.479, 12.039], [-9.292, 16.109, 12.026], [-7.754, 18.796, 11.998], [-7.741, 13.423, 12.009], [-6.183, 16.104, 12.007], [-6.191, 10.73, 12.02], [-4.64, 13.422, 12.024], [-4.655, 8.049, 12.006], [-3.094, 10.737, 12.006], [-3.098, 5.37, 12.004], [-1.55, 8.049, 12.03], [-1.551, 2.687, 12.03], [-0.005, 5.37, 12.006], [-0.008, 0.006, 12.012], [1.544, 2.689, 12.016], [-12.409, 19.689, 10.344], [-10.847, 17.003, 10.339], [-9.305, 19.689, 10.338], [-9.296, 14.318, 10.338], [-7.75, 17.001, 10.34], [-7.746, 11.632, 10.342], [-6.194, 14.317, 10.342], [-6.199, 8.947, 10.338], [-4.649, 11.633, 10.342], [-0.004, 8.946, 10.341], [-3.098, 8.946, 10.34], [1.55, 6.263, 10.34], [-1.552, 6.265, 10.337], [3.094, 3.582, 10.34], [-0.003, 3.579, 10.34], [-10.852, 22.372, 10.342], [1.545, 0.896, 10.341], [-10.854, 20.584, 10.343], [-9.301, 17.896, 10.336], [-12.407, 17.899, 10.34], [-7.748, 15.212, 10.34], [-10.845, 15.211, 10.342], [-6.194, 12.525, 10.342], [-4.645, 15.211, 10.339], [-4.649, 9.842, 10.339], [-3.099, 12.527, 10.339], [-3.1, 7.158, 10.34], [-1.55, 9.839, 10.337], [-1.551, 4.473, 10.338], [-0.004, 7.159, 10.34], [-0.005, 1.791, 10.341], [1.549, 4.474, 10.343], [-13.954, 20.58, 10.342], [3.094, 1.791, 10.342], [-12.399, 21.475, 8.665], [-10.849, 18.791, 8.665], [-9.299, 21.475, 8.665], [-9.299, 16.107, 8.665], [-7.749, 18.791, 8.665], [-7.749, 13.422, 8.665], [-6.199, 16.107, 8.665], [-6.199, 10.738, 8.665], [-4.65, 13.422, 8.665], [-4.65, 8.053, 8.665], [-3.1, 10.738, 8.665], [-3.1, 5.369, 8.665], [-1.55, 8.053, 8.665], [-1.55, 2.684, 8.665], [0.0, 5.369, 8.665], [0.0, 0.0, 8.665], [1.55, 2.684, 8.665], [-12.399, 19.686, 6.991], [-10.85, 17.001, 6.991], [-9.3, 19.686, 6.991], [-9.3, 14.317, 6.991], [-7.75, 17.001, 6.991], [-7.75, 11.632, 6.991], [-6.2, 14.317, 6.991], [-6.2, 8.948, 6.991], [-4.65, 11.632, 6.991], [-0.0, 8.948, 6.991], [-3.1, 8.948, 6.991], [1.549, 6.264, 6.991], [-1.55, 6.264, 6.991], [3.099, 3.579, 6.991], [-0.0, 3.579, 6.991], [-10.849, 22.37, 6.991], [1.549, 0.895, 6.991], [-10.848, 20.581, 6.991], [-9.298, 17.897, 6.991], [-12.398, 17.897, 6.991], [-7.749, 15.212, 6.991], [-10.848, 15.212, 6.991], [-6.199, 12.528, 6.991], [-4.649, 15.212, 6.991], [-4.649, 9.843, 6.991], [-3.099, 12.528, 6.991], [-3.099, 7.159, 6.991], [-1.549, 9.843, 6.991], [-1.549, 4.474, 6.991], [0.001, 7.159, 6.991], [0.001, 1.79, 6.991], [1.55, 4.474, 6.991], [-13.948, 20.581, 6.991], [3.1, 1.79, 6.991], [-12.399, 21.476, 5.5], [-10.849, 18.791, 5.5], [-9.299, 21.476, 5.5], [-9.299, 16.107, 5.5], [-7.749, 18.791, 5.5], [-7.749, 13.422, 5.5], [-6.199, 16.107, 5.5], [-6.199, 10.738, 5.5], [-4.649, 13.422, 5.5], [-4.649, 8.054, 5.5], [-3.1, 10.738, 5.5], [-3.1, 5.369, 5.5], [-1.55, 8.054, 5.5], [-1.55, 2.685, 5.5], [0.0, 5.369, 5.5], [0.0, 0.0, 5.5], [1.55, 2.685, 5.5], [-4.644, 18.887, 14.993], [-19.89, 35.531, 15.498], [-9.844, 26.003, 15.628], [-9.388, 21.11, 15.242], [-15.008, 33.264, 15.646], [-14.752, 28.293, 15.685], [-6.993, 20.012, 15.697], [-22.28, 36.542, 15.685], [-12.213, 27.226, 15.372], [-11.853, 22.291, 15.63], [-17.435, 34.321, 15.539], [-17.112, 29.482, 15.118], [-6.91, 17.562, 15.706], [-17.545, 36.807, 15.674], [-12.052, 24.747, 15.7], [-7.051, 22.528, 15.706], [-17.238, 31.915, 15.74], [-12.324, 29.714, 15.752], [-9.33, 18.625, 15.888], [-20.001, 38.002, 15.897], [-14.494, 25.812, 15.83], [-9.516, 23.546, 15.866], [-19.78, 33.051, 15.836], [-14.775, 30.786, 15.844], [-7.861, 18.708, 17.96], [-18.474, 37.937, 17.951], [-13.041, 25.856, 17.936], [-8.091, 23.63, 17.954], [-18.236, 33.003, 17.923], [-13.318, 30.767, 17.953], [-10.345, 19.815, 17.929], [-5.496, 17.58, 17.963], [-15.512, 26.961, 17.927], [-10.604, 24.724, 17.911], [-20.718, 34.14, 17.935], [-15.786, 31.89, 17.938], [-5.595, 20.044, 17.919], [-20.846, 36.592, 17.885], [-10.763, 27.174, 17.85], [-10.478, 22.27, 17.89], [-15.936, 34.346, 17.865], [-15.675, 29.416, 17.852], [-8.059, 21.169, 17.793], [-7.843, 16.237, 17.791], [-13.19, 28.305, 17.815], [-12.944, 23.396, 17.822], [-18.394, 35.466, 17.811], [-18.105, 30.532, 17.8], [-6.518, 21.235, 20.058], [-21.758, 37.789, 20.058], [-11.684, 28.393, 20.058], [-11.426, 23.472, 20.058], [-16.85, 35.552, 20.058], [-16.592, 30.63, 20.058], [-8.714, 17.432, 20.058], [-19.304, 36.67, 20.058], [-13.88, 24.59, 20.058], [-8.972, 22.353, 20.058], [-19.046, 31.749, 20.058], [-14.138, 29.512, 20.058], [-8.843, 19.892, 20.058], [-19.433, 39.131, 20.058], [-14.009, 27.051, 20.058], [-9.101, 24.814, 20.058], [-19.175, 34.209, 20.058], [-14.267, 31.972, 20.058], [-6.389, 18.774, 20.058], [-21.629, 35.328, 20.058], [-11.555, 25.932, 20.058], [-11.297, 21.011, 20.058], [-16.721, 33.091, 20.058], [-16.463, 28.17, 20.058], [-4.796, 18.848, 22.203], [-20.036, 35.402, 22.203], [-9.962, 26.007, 22.203], [-9.704, 21.086, 22.203], [-15.128, 33.166, 22.203], [-14.87, 28.244, 22.203], [-7.25, 19.967, 22.203], [-22.49, 36.521, 22.203], [-12.416, 27.126, 22.203], [-12.158, 22.204, 22.203], [-17.582, 34.284, 22.203], [-17.324, 29.362, 22.203], [-7.121, 17.506, 22.203], [-17.711, 36.745, 22.203], [-12.287, 24.665, 22.203], [-7.379, 22.428, 22.203], [-17.453, 31.823, 22.203], [-12.545, 29.586, 22.203], [-9.575, 18.625, 22.203], [-20.165, 37.863, 22.203], [-14.741, 25.783, 22.203], [-9.833, 23.546, 22.203], [-19.907, 32.942, 22.203], [-14.999, 30.705, 22.203]]}, "structure_relaxed_by_DFT": {"cell_angstrom": [[4.65, 2.684, 0.0], [-15.499, 21.475, 0.0], [0.0, 0.0, 27.703]], "elements": ["B", "B", "B", "B", "B", "B", "B", "B", "B", "B", "B", "B", "B", "B", "B", "B", "B", "B", "B", "B", "B", "B", "B", "B", "B", "B", "B", "B", "B", "B", "B", "B", "B", "B", "Nb", "Nb", "Nb", "Nb", "Nb", "Nb", "Nb", "Nb", "Nb", "Nb", "Nb", "Nb", "Nb", "Nb", "Nb", "Nb", "Nb", "B", "B", "B", "B", "B", "B", "B", "B", "B", "B", "B", "B", "B", "B", "B", "B", "B", "B", "B", "B", "B", "B", "B", "B", "B", "B", "B", "B", "B", "B", "B", "B", "B", "B", "Nb", "Nb", "Nb", "Nb", "Nb", "Nb", "Nb", "Nb", "Nb", "Nb", "Nb", "Nb", "Nb", "Nb", "Nb", "Nb", "Nb", "B", "B", "B", "B", "B", "B", "B", "B", "B", "B", "B", "B", "B", "B", "B", "B", "B", "B", "B", "B", "B", "B", "B", "B", "B", "B", "B", "B", "B", "B", "B", "B", "B", "B", "Nb", "Nb", "Nb", "Nb", "Nb", "Nb", "Nb", "Nb", "Nb", "Nb", "Nb", "Nb", "Nb", "Nb", "Nb", "Nb", "Nb", "Cu", "Cu", "Cu", "Cu", "Cu", "Cu", "Cu", "Cu", "Cu", "Cu", "Cu", "Cu", "Cu", "Cu", "Cu", "Cu", "Cu", "Cu", "Au", "Au", "Au", "Au", "Au", "Au", "Cu", "Cu", "Cu", "Cu", "Cu", "Cu", "Cu", "Cu", "Cu", "Cu", "Cu", "Cu", "Cu", "Cu", "Cu", "Cu", "Cu", "Cu", "Au", "Au", "Au", "Au", "Au", "Au", "Cu", "Cu", "Cu", "Cu", "Cu", "Cu", "Cu", "Cu", "Cu", "Cu", "Cu", "Cu", "Cu", "Cu", "Cu", "Cu", "Cu", "Cu", "Au", "Au", "Au", "Au", "Au", "Au", "Cu", "Cu", "Cu", "Cu", "Cu", "Cu", "Cu", "Cu", "Cu", "Cu", "Cu", "Cu", "Cu", "Cu", "Cu", "Cu", "Cu", "Cu", "Au", "Au", "Au", "Au", "Au", "Au"], "positions_angstrom": [[-12.397, 19.683, 13.638], [-10.877, 17.013, 13.637], [-9.304, 19.658, 13.623], [-9.28, 14.308, 13.604], [-7.703, 17.013, 13.651], [-7.715, 11.64, 13.708], [-6.186, 14.301, 13.723], [-6.192, 8.926, 13.725], [-4.634, 11.629, 13.582], [0.014, 8.948, 13.633], [-3.118, 8.964, 13.655], [1.543, 6.27, 13.673], [-1.546, 6.242, 13.643], [3.097, 3.57, 13.596], [0.006, 3.585, 13.673], [-10.877, 22.378, 13.658], [1.537, 0.893, 13.691], [-10.897, 20.569, 13.689], [-9.294, 17.917, 13.605], [-12.385, 17.887, 13.657], [-7.706, 15.203, 13.645], [-10.862, 15.213, 13.647], [-6.196, 12.524, 13.599], [-4.63, 15.222, 13.665], [-4.641, 9.839, 13.656], [-3.097, 12.516, 13.676], [-3.121, 7.149, 13.645], [-1.556, 9.852, 13.628], [-1.555, 4.496, 13.678], [0.02, 7.135, 13.645], [-0.02, 1.773, 13.696], [1.539, 4.471, 13.61], [-13.964, 20.589, 13.601], [3.09, 1.806, 13.711], [-12.412, 21.469, 11.978], [-10.85, 18.789, 11.961], [-9.308, 21.479, 12.001], [-9.292, 16.105, 11.989], [-7.751, 18.79, 11.956], [-7.743, 13.425, 11.968], [-6.182, 16.108, 11.971], [-6.188, 10.738, 11.992], [-4.642, 13.415, 11.992], [-4.654, 8.042, 11.97], [-3.091, 10.735, 11.966], [-3.096, 5.37, 11.966], [-1.549, 8.049, 11.997], [-1.554, 2.677, 12.002], [-0.006, 5.366, 11.966], [-0.004, -0.001, 11.971], [1.546, 2.689, 11.982], [-12.406, 19.687, 10.331], [-10.846, 17.0, 10.328], [-9.301, 19.686, 10.326], [-9.293, 14.317, 10.326], [-7.747, 16.999, 10.329], [-7.743, 11.631, 10.338], [-6.192, 14.316, 10.335], [-6.197, 8.947, 10.332], [-4.647, 11.632, 10.33], [-0.001, 8.946, 10.329], [-3.097, 8.945, 10.334], [1.55, 6.261, 10.333], [-1.55, 6.263, 10.327], [3.095, 3.579, 10.329], [-0.001, 3.576, 10.334], [-10.851, 22.369, 10.335], [1.546, 0.893, 10.332], [-10.852, 20.583, 10.335], [-9.3, 17.896, 10.324], [-12.404, 17.898, 10.33], [-7.746, 15.212, 10.331], [-10.843, 15.21, 10.33], [-6.193, 12.525, 10.33], [-4.642, 15.212, 10.329], [-4.647, 9.842, 10.332], [-3.098, 12.528, 10.334], [-3.099, 7.157, 10.33], [-1.549, 9.839, 10.325], [-1.55, 4.472, 10.33], [-0.001, 7.158, 10.332], [-0.005, 1.79, 10.338], [1.55, 4.472, 10.332], [-13.953, 20.579, 10.329], [3.096, 1.789, 10.335], [-12.399, 21.475, 8.665], [-10.849, 18.791, 8.665], [-9.299, 21.475, 8.665], [-9.299, 16.107, 8.665], [-7.749, 18.791, 8.665], [-7.749, 13.422, 8.665], [-6.199, 16.107, 8.665], [-6.199, 10.738, 8.665], [-4.65, 13.422, 8.665], [-4.65, 8.053, 8.665], [-3.1, 10.738, 8.665], [-3.1, 5.369, 8.665], [-1.55, 8.053, 8.665], [-1.55, 2.684, 8.665], [0.0, 5.369, 8.665], [0.0, 0.0, 8.665], [1.55, 2.684, 8.665], [-12.399, 19.686, 6.991], [-10.85, 17.001, 6.991], [-9.3, 19.686, 6.991], [-9.3, 14.317, 6.991], [-7.75, 17.001, 6.991], [-7.75, 11.632, 6.991], [-6.2, 14.317, 6.991], [-6.2, 8.948, 6.991], [-4.65, 11.632, 6.991], [-0.0, 8.948, 6.991], [-3.1, 8.948, 6.991], [1.549, 6.264, 6.991], [-1.55, 6.264, 6.991], [3.099, 3.579, 6.991], [-0.0, 3.579, 6.991], [-10.849, 22.37, 6.991], [1.549, 0.895, 6.991], [-10.848, 20.581, 6.991], [-9.298, 17.897, 6.991], [-12.398, 17.897, 6.991], [-7.749, 15.212, 6.991], [-10.848, 15.212, 6.991], [-6.199, 12.528, 6.991], [-4.649, 15.212, 6.991], [-4.649, 9.843, 6.991], [-3.099, 12.528, 6.991], [-3.099, 7.159, 6.991], [-1.549, 9.843, 6.991], [-1.549, 4.474, 6.991], [0.001, 7.159, 6.991], [0.001, 1.79, 6.991], [1.55, 4.474, 6.991], [-13.948, 20.581, 6.991], [3.1, 1.79, 6.991], [-12.399, 21.476, 5.5], [-10.849, 18.791, 5.5], [-9.299, 21.476, 5.5], [-9.299, 16.107, 5.5], [-7.749, 18.791, 5.5], [-7.749, 13.422, 5.5], [-6.199, 16.107, 5.5], [-6.199, 10.738, 5.5], [-4.649, 13.422, 5.5], [-4.649, 8.054, 5.5], [-3.1, 10.738, 5.5], [-3.1, 5.369, 5.5], [-1.55, 8.054, 5.5], [-1.55, 2.685, 5.5], [0.0, 5.369, 5.5], [0.0, 0.0, 5.5], [1.55, 2.685, 5.5], [-4.623, 18.911, 14.965], [-19.892, 35.566, 15.496], [-9.891, 26.01, 15.618], [-9.341, 21.151, 15.148], [-15.0, 33.294, 15.624], [-14.76, 28.313, 15.659], [-6.97, 20.034, 15.667], [-22.295, 36.541, 15.665], [-12.228, 27.281, 15.378], [-11.842, 22.341, 15.617], [-17.438, 34.31, 15.54], [-17.087, 29.498, 15.036], [-6.916, 17.576, 15.685], [-17.545, 36.806, 15.646], [-12.072, 24.778, 15.664], [-7.036, 22.571, 15.688], [-17.221, 31.91, 15.707], [-12.324, 29.747, 15.721], [-9.327, 18.667, 15.852], [-20.018, 38.026, 15.864], [-14.494, 25.823, 15.807], [-9.502, 23.563, 15.843], [-19.779, 33.078, 15.8], [-14.757, 30.812, 15.825], [-7.87, 18.729, 17.913], [-18.48, 37.955, 17.898], [-13.039, 25.874, 17.888], [-8.093, 23.649, 17.915], [-18.235, 33.018, 17.87], [-13.312, 30.782, 17.909], [-10.361, 19.828, 17.888], [-5.514, 17.594, 17.913], [-15.518, 26.985, 17.88], [-10.624, 24.742, 17.865], [-20.729, 34.157, 17.883], [-15.791, 31.913, 17.89], [-5.618, 20.062, 17.863], [-20.862, 36.609, 17.844], [-10.766, 27.204, 17.832], [-10.495, 22.293, 17.856], [-15.937, 34.368, 17.827], [-15.669, 29.444, 17.823], [-8.085, 21.19, 17.72], [-7.868, 16.256, 17.738], [-13.198, 28.324, 17.759], [-12.963, 23.416, 17.764], [-18.406, 35.483, 17.766], [-18.108, 30.546, 17.747], [-6.525, 21.23, 19.994], [-21.765, 37.784, 19.994], [-11.691, 28.389, 19.994], [-11.432, 23.467, 19.994], [-16.857, 35.547, 19.994], [-16.599, 30.626, 19.994], [-8.72, 17.427, 19.994], [-19.311, 36.666, 19.994], [-13.886, 24.586, 19.994], [-8.979, 22.349, 19.994], [-19.053, 31.744, 19.994], [-14.145, 29.507, 19.994], [-8.849, 19.888, 19.994], [-19.44, 39.127, 19.994], [-14.016, 27.047, 19.994], [-9.108, 24.81, 19.994], [-19.182, 34.205, 19.994], [-14.274, 31.968, 19.994], [-6.396, 18.77, 19.994], [-21.636, 35.324, 19.994], [-11.562, 25.928, 19.994], [-11.303, 21.007, 19.994], [-16.728, 33.087, 19.994], [-16.47, 28.165, 19.994], [-4.803, 18.844, 22.139], [-20.043, 35.398, 22.139], [-9.969, 26.003, 22.139], [-9.71, 21.081, 22.139], [-15.135, 33.161, 22.139], [-14.877, 28.24, 22.139], [-7.256, 19.963, 22.139], [-22.497, 36.517, 22.139], [-12.423, 27.121, 22.139], [-12.164, 22.2, 22.139], [-17.589, 34.28, 22.139], [-17.33, 29.358, 22.139], [-7.127, 17.502, 22.139], [-17.718, 36.74, 22.139], [-12.294, 24.66, 22.139], [-7.386, 22.423, 22.139], [-17.46, 31.819, 22.139], [-12.552, 29.582, 22.139], [-9.581, 18.62, 22.139], [-20.172, 37.859, 22.139], [-14.748, 25.779, 22.139], [-9.84, 23.542, 22.139], [-19.914, 32.938, 22.139], [-15.006, 30.7, 22.139]]}, "run_times": ["search of a film's placings with PET-MAD (249 atoms): 274 s on 16 vCPUs (AMD EPYC).", "r²SCAN+rVV10 relaxation of a slab, 5 runs (96 to 249 atoms): 93 to 1,977 s each on 16 vCPUs (AMD EPYC, Intel Xeon)."]}